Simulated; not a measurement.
{"formula": "La3Au3Bi4", "space_group": "I-43d", "property": "effective masses", "method": {"name": "r²SCAN+rVV10 without spin–orbit coupling or phonons, as the bare bands' conductivity masses, averaged over each edge's carriers at 300 K", "program": "The DFT code and BoltzTraP2 26.3.1", "known_error": "Without spin–orbit coupling, masses in compounds of Tl, Pb, Bi, Po or At can be far off, and in our tests on two lead chalcogenides were about four times the measured ones or more."}, "notes": ["The distance to the next band is the least at one k-point, among the states within 0.1 eV of the edge.", "Spin–orbit coupling on its heavy atoms can change the masses markedly.", "Spin–orbit coupling splits a degenerate valence top, and in our tests on nine cubic crystals made the holes' density-of-states mass 1.8 times lighter.", "Coordinates of k are in the reciprocal axes of the conventional cell.", "The remaining notes are on the crystal's structure and ground state.", "The ground state's band edges weren't searched for again with spin–orbit coupling, so its gap with that may be too wide. The ground state's two gaps alone don't show whether spin–orbit coupling has inverted the bands.", "Without spin–orbit coupling, the gap in r²SCAN+rVV10 of a compound of Pb, Bi or Po can be far wider than the real one, as it is in PbTe and Bi₂Te₃.", "With spin–orbit coupling a gap in r²SCAN+rVV10 is usually too narrow, unless the bands are inverted, so it needn't be nearer the real one than the gap without."], "caution": "Some of these results are doubtful; see the notes after them.", "structure": {"cell": {"a": 10.334}, "sites": [["La", "12a", 0.375, 0, 0.25], ["Au", "12b", 0.875, 0, 0.25], ["Bi", "16c", 0.0874, 0.0874, 0.0874]], "relaxed_in": "r²SCAN+rVV10", "starting_structure": "a calculated one from the Materials Project"}, "values": {"electron_mass_mₑ": 0.21, "electron_density_of_states_mass_mₑ": 0.67, "effective_density_of_conduction_states_at_300_K_per_cm3": 1.4e+19, "conduction_bottom_at": "near k = (0.58, 0, 0)", "distance_to_the_next_conduction_band_eV": 0.45, "hole_mass_mₑ": 1.2, "hole_density_of_states_mass_mₑ": 6.6, "effective_density_of_valence_states_at_300_K_per_cm3": 4.2e+20, "valence_top_at": "near k = (0.44, 0, 0)", "distance_to_the_next_valence_band_eV": 0.0}, "ground_state": {"method": "r²SCAN+rVV10", "program": "dft", "energy_above_hull_meV_per_atom": 0, "magnetic_order": "none"}, "notes_on_the_results": {"notes": ["Two bands meet at the valence top.", "Spin–orbit coupling may invert these bands, which would make these masses false."]}, "run_times": {"this_property": ["r²SCAN+rVV10 single point with band energies, 6 runs (20 atoms, 4×4×4 k-mesh): from 18 s (bands at 10 k-points) to 2.6 min (bands at 320 k-points) on 16 vCPUs (AMD EPYC), summing to 10 min.", "r²SCAN+rVV10 single point with band energies (20 atoms, 4×4×4 k-mesh, bands at 2 k-points): 31 s on 4 vCPUs (AMD EPYC).", "BoltzTraP2, band interpolation and Boltzmann transport (20 atoms, 7 bands, 504 irreducible k-points): 8 s on 4 vCPUs (AMD EPYC).", "Together these used 2.7 vCPU-hours."]}}